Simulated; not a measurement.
{"formula": "V2RhIr", "space_group": "Amm2", "property": "magnetic ground state among collinear orders", "method": {"name": "r²SCAN", "program": "dft", "known_error": "On metals of V to Ni other than oxides and halides in our tests, it told rightly whether a magnet has a net moment or is an antiferromagnet in 82 of 96, made strong magnets' net moments 14% too large on average, and gave moments to 13 of 22 that have no magnetic order. Its competing phases and elements may have used one too. Put on one zero, their energies agreed within 0.13 meV per atom in nine of ten, but about one magnetic run in fifty ended in another state."}, "notes": ["The moments are spins alone, and a site's is that within a sphere whose radius is about 0.4 of its atom's shortest bond.", "The values with spin–orbit coupling rest on a further run, with no atom moved and the spins started along c. All the others leave it out.", "Plain r²SCAN's moments in the antiferromagnetic metals that we tested were about right where the measured ones are large, but 1 to 2 μB too high where those are about 2 μB or less. Plain r²SCAN also gives moments, small or large, to many metals that have no magnetic order."], "caution": "Some of these results are doubtful; see the notes after them.", "values": {"magnetic_order": "antiferromagnetic", "kind_of_order_is_decided_in_this_method": false, "net_moment_μB_per_formula_unit": 0.0, "site_moments_μB": {"V": [0.37, -0.37]}, "with_spin_orbit": {"sizes_of_spin_moments_μB": {"V": 0.36}}, "without_it_on_the_same_k_points": {"sizes_of_spin_moments_μB": {"V": 0.37}}, "list_of_orders": [{"order": "the ground state's order (spins opposed in all of the V–V pairs at 2.33 Å and all at 3.40 Å)", "energy_meV_per_magnetic_atom": -1.3}, {"order": "no moments", "energy_meV_per_magnetic_atom": 0}]}, "structure": {"cell": {"a": 2.802, "b": 5.744, "c": 6.715}, "sites": [["V", "4d", 0, 0.2046, 0], ["Rh", "2b", 0.5, 0, 0.2846], ["Ir", "2b", 0.5, 0, 0.7178]], "relaxed_in": "r²SCAN", "starting_structure": "a calculated one from the Open Quantum Materials Database"}, "ground_state": {"method": "r²SCAN", "program": "dft", "energy_above_hull_meV_per_atom": 0}, "notes_on_the_results": {"notes": ["By their coarse meshes of k-points, the list's energies can be several meV off.", "The magnetic order is undecided, since the lowest states are too close to rank with confidence. The values are for one of them. Spins are opposed in all of the V–V pairs at 2.35 Å and in none at 2.80 Å. The spins form alternating (011) layers, 1.8 to 2.6 Å apart. DFT often gives a metal weak moments that the real one lacks, so this one's may not be real.", "This is the lowest state found from ten collinear starts. The list's distances and energies, per V, are from rougher runs with fewer k-points, on the structure relaxed from parallel spins. With the two compared states relaxed and with the full k-points, this state lies 1.6 meV per V below the state without moments."]}}